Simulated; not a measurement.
{"formula": "Hf3N4", "space_group": "I-43d", "property": "the elastic constants, and the bulk, shear and Young's moduli", "method": {"name": "small strains, starting from the crystal as relaxed in r²SCAN", "program": "VASP 6.6.1", "run_in": "r²SCAN", "as_run": ["VASP strained the relaxed crystal, in r²SCAN."], "in_general": "The cell is strained slightly along each independent direction, its atoms are relaxed, and the elastic constants are read from the stresses, in the ground state's own method and magnetic order. The moduli are Hill's means for a dense polycrystal at 0 K. They say how a perfect crystal gives at first, and nothing of when it yields or breaks. Our DFT code, VASP or ABINIT gives the forces and stresses, and our own scripts fit the constants to them. Outside our DFT code they also relax the atoms, and they correct VASP's stress for its cutoff."}, "notes": ["VASP strained the relaxed crystal, in r²SCAN."], "structure": {"cell": {"a": 6.696}, "sites": [["Hf", "12a", 0.375, 0, 0.25], ["N", "16c", 0.066, 0.066, 0.066]], "relaxed_in": "r²SCAN", "starting_structure": "a measured one from the Crystallography Open Database"}, "values": {"bulk_modulus_in_GPa": 229, "shear_modulus_in_GPa": 127, "Young's_modulus_in_GPa": 321}, "notes_on_the_results": {"notes": ["Elastic constants in GPa (atoms relaxed under strains of about 1%): C₁₁ = 425, C₁₂ = 131, C₄₄ = 115.", "A polycrystal, by Hill's mean: bulk modulus 229 GPa, shear modulus 127 GPa, Young's modulus 321 GPa, Poisson's ratio 0.27."]}, "run_times": {"this_calculation": ["The learned potential PET-OMat, finite-difference Hessian to precondition DFT's relaxation, 3 runs (14 atoms): 8 to 9 s each on 4 vCPUs (AMD EPYC), summing to 25 s.", "VASP, r²SCAN relaxation in a fixed cell for the elastic constants, 2 runs (14 atoms, 5×5×5 k-mesh, 3 steps): 3.3 to 4.2 min each on 16 vCPUs.", "VASP, r²SCAN relaxation in a fixed cell for the elastic constants (14 atoms, 5×5×5 k-mesh, 2 steps): 3.4 min on 4 vCPUs (AMD EPYC).", "Together these used 2.3 vCPU-hours."]}}